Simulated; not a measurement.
{"formula": "FrClF4", "space_group": "C2/c", "property": "band gap", "method": {"name": "HSE06, without phonons or spin–orbit coupling, but for the values that name the coupling", "program": "dft"}, "notes": ["HSE06's band edges were sought on its k-mesh, at points where the ground state's bands lie at or near their edges, and where its own levels pointed to a narrower gap. So a place that symmetry doesn't fix is usually taken from those bands, and is only rough.", "The change that spin–orbit coupling makes to the gap is from HSE06 made self-consistent with it.", "Coordinates of k are in the reciprocal axes of the conventional cell.", "The remaining notes are on the crystal's structure and ground state.", "Nearly all the compounds of Fr from which the hull is built are copies of like elements' compounds, so a missing competing phase is likelier than usual."], "structure": {"cell": {"a": 11.024, "b": 5.689, "c": 8.752, "beta": 109.63}, "sites": [["Fr", "4e", 0, 0.2039, 0.25], ["Cl", "4c", 0.25, 0.25, 0], ["F", "8f", 0.0781, 0.3072, 0.9347], ["F", "8f", 0.2253, 0.0105, 0.606]], "relaxed_in": "r²SCAN", "starting_structure": "a guess, made by putting other elements into another crystal's structure, with its cell estimated from like compounds, by learned potentials and a fit to DFT's volumes"}, "values": {"band_gap_eV": 5.72, "gap_type": "indirect, but nearly direct", "valence_top_at": "zone-boundary point k = (1, 0, 0)", "conduction_bottom_at": "near k = (0, 0.32, 0)", "least_direct_gap_eV": 5.74, "least_direct_gap_at": "zone-boundary point k = (1, 0, 0)", "band_gap_with_spin_orbit_eV": 5.72, "gap_type_with_spin_orbit": "direct, or nearly so", "least_direct_gap_with_spin_orbit_eV": 5.72}, "ground_state": {"method": "r²SCAN", "program": "dft", "energy_above_hull_meV_per_atom": 0, "band_gap_eV": 4.21, "band_gap_with_spin_orbit_eV": 4.21, "magnetic_order": "none"}, "notes_on_the_results": {"on_the_method": {"known_error": "In our tests on ten ionic halides to which it gave 4 to 6 eV, HSE06 was 1.1 to 2.6 eV narrower than the measured band gap."}}, "run_times": {"this_property": ["HSE06 single point with band energies, 2 runs (12 atoms): 12 s (15 k-points, bands at 3 k-points) and 17 s (30 k-points, bands at 5 k-points) on 16 vCPUs (Intel Xeon).", "HSE06+SOC single point with band energies (12 atoms, 15 k-points, bands at 3 k-points): 11 min on 32 vCPUs (Intel Xeon).", "Together these used 5.9 vCPU-hours."]}}